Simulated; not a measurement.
{"material": "amorphous Si₆₀B₂₂Al₁₃Zr₅ oxide", "family": "silicate glasses and oxynitrides", "design": {"base": "Si", "second": "Al", "second_percent": 13, "third": "B", "third_percent": 22, "fourth": "Zr", "fourth_percent": 5, "nitrogen": 0}, "nominal_atomic_percent": {"Al": 4.6, "B": 7.79, "O": 64.6, "Si": 21.24, "Zr": 1.77}, "method": "One cell of this glass, which learned potentials quenched from the melt and DFT then relaxed. One cell's values scatter about the glass's. Springs kept the hot anions from pairing. So fast a quench leaves more disorder than a real glass has, and the composition may really crystallise or unmix. VASP then calculated the cells in r²SCAN+rVV10 at one k-point, without spin. A cell counts as relaxed if no force is over 0.15 eV/Å. A learned potential proposes how the ions follow a strain or a field, and directions in which it slides are pinned. That can leave one cell's modulus a fifth too high. The moduli are Voigt's averages, an upper bound. Neighbours are counted within 1.32 times the cation's usual distance to its three nearest anions, and their means are over the cations. The mean bond length averages each kind of bond's median. The formation energy is from the elements' crystals and molecules, whose runs had their own cutoff and k-meshes, with no correction. The electrons' responses are plain r²SCAN's. The spectrum is of independent electrons on a finer mesh, with the empty bands raised by HSE06's shift. Tauc's line is fitted where α is 30,000 to 100,000 per cm, and no gap is given where it ends well below the cells' lowest transitions. The index is at 633 nm, from ε∞ in a finite field, with that spectrum's dispersion.", "check_against_measurements": {"summary": "Against measurements on dense films and bulk glasses of oxides and oxynitrides, this method's mean error, and its root-mean-square error in a change, were: density 1% low and 5% (45 cases); Young's modulus 18% low and 21% (29 cases); index 1% high and 3% (34 cases); dielectric constant κ 3% low and 37% (76 cases); Tauc gap 13% low and 23% (31 cases, and 1 with no value). Over amorphous materials of all sorts, they were 1% high and 2% for 50 bond lengths, and 1% high and 13% for 53 coordination numbers. No formation energy or thermal conductivity was compared.", "properties": {"density": {"bar": "met", "least_change_taken_as_resolved": "12%"}, "Young's modulus": {"bar": "missed, with an error in a change of 21% (23% among films), against a bar of 11% and 64% for predicting no change", "least_change_taken_as_resolved": "26%"}, "refractive index": {"bar": "missed, with an error in a change of 4.1% among films, against a bar of 3.5% and 19% for predicting no change", "least_change_taken_as_resolved": "7%"}, "dielectric constant κ": {"bar": "missed, with an error in a change of 37% (45% among films), against a bar of 15% and 90% for predicting no change", "least_change_taken_as_resolved": "57%"}, "Tauc gap": {"bar": "missed, with an error in a change of 23%, against a bar of 9% and 39% for predicting no change", "least_change_taken_as_resolved": "26%"}, "mean bond length": {"bar": "missed, with an error in a change of 2.7% among films, against a bar of 2% and 22% for predicting no change", "least_change_taken_as_resolved": "4%"}, "mean coordination number": {"bar": "missed, with an error in a change of 13% (15% among films), against a bar of 10% and 69% for predicting no change", "least_change_taken_as_resolved": "17%"}}}, "atoms_in_the_cell": {"Al": 4, "B": 8, "O": 64, "Si": 21, "Zr": 2}, "density_g_per_cm3": 2.351, "youngs_modulus_gpa": 42.41, "mean_coordination": 3.8, "mean_bond_length_angstrom": 1.611, "formation_energy_ev_per_atom": -2.915, "bulk_modulus_gpa": 25.029, "shear_modulus_gpa": 17.415, "failures": [], "structure_from_the_learned_potential": {"cubic_cell_side_angstrom": 11.257, "positions_angstrom": {"Al": [[7.562, 8.982, 4.323], [6.11, 8.67, 10.708], [4.368, 4.441, 10.907], [1.246, 10.65, 9.489]], "B": [[5.677, 9.796, 6.319], [2.134, 9.083, 0.459], [2.192, 0.5, 4.696], [5.178, 3.246, 6.156], [3.257, 9.832, 5.738], [9.36, 10.452, 2.63], [0.852, 2.037, 9.371], [7.287, 4.156, 11.22]], "O": [[11.249, 3.425, 5.873], [4.847, 6.511, 7.434], [8.137, 5.201, 4.494], [3.786, 8.347, 3.073], [0.543, 3.419, 3.35], [8.51, 6.829, 8.569], [11.119, 8.061, 6.817], [10.902, 5.014, 7.905], [5.016, 8.902, 0.794], [7.19, 10.049, 10.603], [2.792, 7.136, 8.94], [6.833, 9.371, 5.819], [5.128, 8.35, 9.301], [4.593, 10.808, 2.522], [10.967, 10.428, 5.698], [3.86, 0.87, 0.294], [1.723, 5.767, 2.887], [10.609, 5.772, 3.94], [1.971, 1.105, 9.648], [2.107, 7.705, 0.431], [6.188, 4.382, 2.974], [4.648, 1.005, 9.086], [4.228, 4.208, 6.308], [6.345, 3.49, 5.456], [4.685, 5.796, 9.982], [1.809, 9.985, 1.363], [3.498, 3.159, 10.151], [8.402, 10.32, 1.717], [7.106, 1.568, 8.118], [4.958, 2.028, 6.701], [5.635, 5.989, 4.994], [0.808, 8.574, 3.393], [5.642, 10.792, 7.244], [3.036, 6.398, 5.474], [1.17, 10.185, 7.861], [0.343, 7.598, 9.666], [3.139, 11.168, 5.489], [8.734, 0.639, 6.217], [8.838, 0.852, 11.201], [6.387, 8.923, 3.094], [8.337, 4.087, 0.827], [0.853, 2.699, 8.213], [9.457, 0.469, 8.684], [2.083, 9.048, 5.714], [7.126, 7.27, 10.877], [10.677, 10.545, 2.361], [1.667, 11.138, 3.606], [11.052, 10.678, 10.405], [7.361, 4.786, 10.015], [4.0, 4.528, 1.359], [9.476, 6.06, 10.802], [4.857, 2.182, 2.353], [6.453, 0.707, 0.998], [1.769, 1.747, 5.027], [10.888, 4.865, 1.441], [10.453, 1.383, 4.383], [2.249, 9.445, 10.315], [6.031, 3.661, 0.358], [11.034, 1.985, 10.192], [4.442, 9.233, 5.956], [8.9, 10.49, 4.0], [8.805, 6.289, 2.145], [9.422, 2.82, 7.635], [8.778, 7.762, 4.334]], "Si": [[8.637, 1.396, 7.654], [4.451, 6.966, 8.922], [6.593, 4.784, 4.49], [10.882, 3.497, 7.426], [0.677, 9.42, 6.543], [0.913, 10.017, 2.742], [4.931, 0.772, 1.538], [9.08, 6.314, 3.755], [9.415, 5.329, 0.994], [5.604, 1.025, 7.774], [0.347, 4.968, 2.906], [7.679, 11.069, 0.446], [10.052, 0.645, 10.181], [4.992, 9.197, 2.368], [8.026, 6.31, 10.021], [9.793, 0.113, 5.133], [3.582, 1.58, 10.128], [4.399, 5.821, 6.058], [1.864, 7.763, 10.044], [0.38, 2.485, 4.631], [5.234, 3.686, 1.914]], "Zr": [[2.345, 7.347, 3.878], [10.451, 6.865, 8.239]]}}, "structure_relaxed_by_dft": {"cubic_cell_side_angstrom": 11.202, "positions_angstrom": {"Al": [[7.551, 8.959, 4.311], [6.034, 8.635, 10.654], [4.299, 4.447, 10.879], [1.247, 10.595, 9.473]], "B": [[5.681, 9.719, 6.335], [2.178, 9.003, 0.462], [2.207, 0.504, 4.672], [5.191, 3.199, 6.131], [3.257, 9.762, 5.734], [9.328, 10.4, 2.601], [0.859, 2.046, 9.334], [7.226, 4.114, 11.124]], "O": [[0.015, 3.449, 5.827], [4.851, 6.476, 7.397], [8.126, 5.198, 4.465], [3.755, 8.297, 3.097], [0.548, 3.397, 3.281], [8.371, 6.806, 8.459], [11.03, 8.02, 6.802], [10.843, 5.025, 7.886], [4.96, 8.875, 0.808], [7.135, 9.994, 10.537], [2.729, 7.102, 8.825], [6.846, 9.314, 5.824], [5.039, 8.342, 9.255], [4.55, 10.758, 2.558], [10.931, 10.39, 5.669], [3.813, 0.861, 0.325], [1.752, 5.738, 2.823], [10.587, 5.752, 3.858], [1.964, 1.098, 9.608], [2.14, 7.622, 0.403], [6.203, 4.364, 2.939], [4.647, 1.033, 9.082], [4.239, 4.157, 6.31], [6.35, 3.457, 5.418], [4.603, 5.795, 9.945], [1.836, 9.896, 1.367], [3.426, 3.158, 10.143], [8.372, 10.25, 1.687], [7.099, 1.551, 8.128], [4.986, 1.968, 6.655], [5.591, 5.941, 4.953], [0.781, 8.532, 3.401], [5.63, 10.694, 7.288], [2.985, 6.321, 5.486], [1.154, 10.14, 7.845], [0.3, 7.625, 9.653], [3.132, 11.096, 5.478], [8.69, 0.629, 6.196], [8.772, 0.868, 11.143], [6.36, 8.894, 3.098], [8.297, 4.055, 0.763], [0.873, 2.717, 8.181], [9.462, 0.449, 8.648], [2.075, 8.98, 5.718], [7.026, 7.212, 10.806], [10.643, 10.513, 2.342], [1.687, 11.09, 3.578], [11.017, 10.634, 10.416], [7.274, 4.736, 9.909], [3.966, 4.535, 1.388], [9.389, 6.038, 10.662], [4.823, 2.183, 2.37], [6.404, 0.695, 1.009], [1.787, 1.757, 4.99], [10.851, 4.855, 1.353], [10.415, 1.391, 4.365], [2.276, 9.394, 10.259], [5.965, 3.648, 0.345], [10.985, 1.998, 10.157], [4.445, 9.165, 5.952], [8.859, 10.445, 3.974], [8.764, 6.257, 2.081], [9.404, 2.808, 7.599], [8.771, 7.747, 4.266]], "Si": [[8.622, 1.382, 7.635], [4.391, 6.948, 8.859], [6.585, 4.758, 4.462], [10.854, 3.508, 7.383], [0.665, 9.369, 6.529], [0.925, 9.967, 2.728], [4.886, 0.768, 1.564], [9.057, 6.295, 3.69], [9.367, 5.306, 0.92], [5.603, 0.998, 7.773], [0.37, 4.942, 2.822], [7.629, 11.01, 0.44], [10.015, 0.651, 10.162], [4.955, 9.152, 2.388], [7.907, 6.268, 9.912], [9.751, 0.122, 5.106], [3.551, 1.58, 10.105], [4.374, 5.768, 6.039], [1.844, 7.729, 9.972], [0.398, 2.495, 4.592], [5.204, 3.68, 1.916]], "Zr": [[2.307, 7.297, 3.895], [10.337, 6.857, 8.244]]}}, "run_times": ["melt and quench on the learned potential PET-MAD-S 1.6 (with VASP's single points, to correct its pressure), 6 runs (96 to 101 atoms): 5,942 to 6,387 s each on 4 vCPUs (AMD EPYC).", "r²SCAN+rVV10 relaxation in VASP, 6 runs (96 to 101 atoms): 366 to 1,446 s each on 16 vCPUs (AMD EPYC).", "r²SCAN response to a field in VASP, 4 runs (96 to 99 atoms): 1,230 to 1,952 s each on 16 vCPUs (AMD EPYC).", "r²SCAN+rVV10 force constants in VASP, 4 runs (96 to 99 atoms): 457 to 1,535 s each on 16 vCPUs (AMD EPYC).", "r²SCAN+rVV10 elastic constants in VASP, 6 runs (96 to 101 atoms): 816 to 1,838 s each on 16 vCPUs (AMD EPYC).", "HSE06 levels in VASP, 4 runs (96 to 99 atoms): 156 to 207 s each on 16 vCPUs (AMD EPYC, Intel Xeon).", "r²SCAN optical spectrum in VASP, 4 runs (96 to 99 atoms): 546 to 682 s each on 16 vCPUs (AMD EPYC).", "r²SCAN response to a field in VASP (again, by damped steps, as the Born charges had missed their sum rule) (96 atoms): 2,025 s on 16 vCPUs (AMD EPYC)."]}